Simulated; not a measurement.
{"formula": "NaMnF3", "space_group": "Pnma", "property": "the elastic constants, and the bulk, shear and Young's moduli", "method": {"name": "small strains, starting from the crystal as relaxed in BEEF-vdW", "program": "VASP 6.6.1", "run_in": "BEEF-vdW", "as_run": ["VASP strained the relaxed crystal, in BEEF-vdW."], "in_general": "The cell is strained slightly along each independent direction, its atoms are relaxed, and the elastic constants are read from the stresses, in the ground state's own method and magnetic order. The moduli are Hill's means for a dense polycrystal at 0 K. They say how a perfect crystal gives at first, and nothing of when it yields or breaks. Our DFT code, VASP or ABINIT gives the forces and stresses, and our own scripts fit the constants to them. Outside our DFT code they also relax the atoms, and they correct VASP's stress for its cutoff."}, "notes": ["VASP strained the relaxed crystal, in BEEF-vdW."], "structure": {"cell": {"a": 5.864, "b": 8.191, "c": 5.641}, "sites": [["Na", "4c", 0.0571, 0.25, 0.5146], ["Mn", "4a", 0, 0, 0], ["F", "4c", 0.4456, 0.25, 0.3801], ["F", "8d", 0.1949, 0.5633, 0.3095]], "relaxed_in": "BEEF-vdW", "starting_structure": "a measured one from the Crystallography Open Database"}, "values": {"bulk_modulus_in_GPa": 59, "shear_modulus_in_GPa": 26, "Young's_modulus_in_GPa": 67}, "notes_on_the_results": {"notes": ["Elastic constants in GPa (atoms relaxed under strains of about 1%, x along a and y in the plane of a and b): C₁₁ = 104, C₁₂ = 39.0, C₁₃ = 48.0, C₂₂ = 93.3, C₂₃ = 35.5, C₃₃ = 88.4, C₄₄ = 23.1, C₅₅ = 25.8, C₆₆ = 25.0.", "A polycrystal, by Hill's mean: bulk modulus 58.7 GPa, shear modulus 25.5 GPa, Young's modulus 66.9 GPa, Poisson's ratio 0.31."]}, "run_times": {"this_calculation": ["The learned potential PET-OMat, finite-difference Hessian to precondition DFT's relaxation, 7 runs (20 atoms): 12 to 13 s each on 4 vCPUs (AMD EPYC), summing to 85 s.", "VASP, BEEF-vdW relaxation in a fixed cell for the elastic constants, 7 runs (20 atoms, 72 k-points, spin-polarised): from 7.1 min (3 steps) to 43 min (4 steps) on 32 vCPUs, summing to 2.1 h.", "Together these used 68 vCPU-hours."]}}